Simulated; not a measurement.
{"formula": "W2SeS3", "space_group": "Pm", "property": "point defect", "of": {"defect": "Nb on W's site", "site": ["W", "1a", 0, 0, 0]}, "method": {"name": "r²SCAN+rVV10 supercell at one k-point, searched from several starting structures in PBEsol, corrected for its size, and set against HSE06's band edges", "program": "VASP 6.6.1, with our DFT code for the band edges and the permittivity, and pydefect 0.10.1 for the correction", "known_error": "Twenty-four acceptors' levels were 0.26 eV from measured ones on average, and mostly too deep; formation energies were 0.5 eV off for Schottky and Frenkel pairs, nearly all in halides, and a like calculation of neutral oxygen vacancies was 0.8 eV off."}, "notes": ["Where Nb has a partly filled d or f shell, its levels are less sure, since r²SCAN misplaces such a shell.", "Only the nearest neighbours are listed, so longer bonds may be left out.", "The remaining notes are on the crystal's structure and ground state.", "The gap in r²SCAN+rVV10 is typically 20 to 30% too narrow, by our tests.", "With spin–orbit coupling a gap in r²SCAN+rVV10 is usually too narrow, so it needn't be nearer the real one than the gap without."], "caution": "Some of these results are doubtful; see the notes after them.", "structure": {"cell": {"a": 5.544, "b": 3.204, "c": 7.343, "beta": 120.31}, "sites": [["W", "1a", 0, 0, 0], ["W", "1b", 0.4943, 0.5, 0.9994], ["Se", "1a", 0.8442, 0, 0.2696], ["S", "1a", 0.5032, 0, 0.758], ["S", "1b", -0.0016, 0.5, 0.7539], ["S", "1b", 0.3274, 0.5, 0.2443]], "relaxed_in": "r²SCAN+rVV10", "starting_structure": "a calculated one from the Open Quantum Materials Database"}, "values": {"host_band_gap_eV": 1.54, "stable_charges": [0, -1], "transition_levels": [{"charges": "0/-1", "above_valence_band_eV": 0.1, "below_conduction_band_eV": 1.44, "kind": "shallow acceptor"}], "formation_energy_with_fermi_level_at_valence_band_top_eV": {"0": 0.32, "-1": 0.41}, "formation_energy_with_fermi_level_in_mid_gap_eV": -0.35, "growth_for_these_energies": {"favours_the_defect": "most", "chemical_potentials_from_elements_at_0_K_eV": {"Nb": -1.89, "W": -0.7}, "in_equilibrium_with": ["solid WS₂ from the Materials Project", "solid NbSe₂ from the Materials Project"]}}, "ground_state": {"method": "r²SCAN+rVV10", "program": "our DFT code", "energy_above_hull_meV_per_atom": 3, "magnetic_order": "none"}, "notes_on_the_results": {"notes": ["Charges from +1 to −1 were calculated, in a supercell of 48 atoms whose images lie 9.7 Å apart. There, at one mean-value k-point, away from Γ, VASP relaxed nine defect structures with PBEsol, and then, with r²SCAN+rVV10, the best at each charge that the defect held. A relaxation stops, often at its first step in the second functional, once it is predicted to gain under 4 meV more in the first or 8 meV in the second, and that gain is counted. One that runs out of steps may have up to 50 meV left. The size correction (after Kumagai and Oba) uses a static permittivity of 5.7 to 13.7 by axis. Of two sites it is on the one that is lowest at a charge of +1, by 0.02 eV in PBEsol. Its other charges were started only there, and on another site its levels may differ.", "Aligned by the mean electrostatic potential, HSE06's valence-band top lies 0.22 eV below r²SCAN+rVV10's, and its conduction-band bottom 0.18 eV above r²SCAN+rVV10's, whose gap is 1.13 eV with the supercell's settings. These values leave out spin–orbit coupling, which narrows the ground state's gap by 0.13 eV. Unless it is said below, a deep level stays put while those edges move, so its depth changes by that edge's shift.", "The level (0/−1) is shallow: no deeper state of its hole was found by a search that began in PBEsol, and a hydrogen-like model with a calculated band mass of 0.73 free-electron masses binds it by roughly 0.095 eV.", "At a charge of −1, it has 5 S at 2.46 Å and 1 Se at 2.57 Å, where W had 5 S at 2.41 Å and 1 Se at 2.53 Å.", "These energies put the crystal 3 meV per atom above its competing phases of other formulas, which is within the functional's error, so it is taken as level with them, which narrows the chemical potentials' range or fixes them.", "With the Fermi level at the valence-band top, the formation energy is 1.02 eV at a charge of +1. By these runs that charge is never stable, and in a larger cell the defect may not keep it.", "With the Fermi level less than 1.12 eV below the conduction-band bottom its energy is below zero, so it would form until it had pushed the Fermi level back.", "The remaining notes are on the crystal's structure and ground state.", "The crystal's relaxation moved far from the starting structure."]}, "run_times": {"this_property": ["Our DFT code, r²SCAN single point, 2 runs (6 atoms): 7 s (72 k-points) and 13 s (320 k-points) on 4 vCPUs (AMD EPYC).", "Our DFT code, r²SCAN single point with band energies, 3 runs (6 atoms): from 6 s (180 k-points, bands at 4 k-points) to 18 s (72 k-points, bands at 165 k-points) on 4 vCPUs (AMD EPYC), summing to 33 s.", "Our DFT code, HSE06 single point with band energies (6 atoms, 144 k-points, bands at 3 k-points): 67 s on 16 vCPUs (AMD EPYC).", "Our DFT code, r²SCAN DFPT Γ-point phonons, permittivity and Born charges with their ground state (6 atoms, 140 k-points, further k-points of its own for the field's response): 30 s on 16 vCPUs (AMD EPYC).", "pydefect, finite-size charge corrections, 9 runs: 2 to 3 s each on 4 vCPUs (AMD EPYC), summing to 21 s.", "Its runs, timed or not, include those on the perfect crystal, and any on an element, but not those behind its hull of competing phases."]}}